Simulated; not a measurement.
{"formula": "NbMnRh6", "space_group": "P4/mmm", "property": "magnetocrystalline anisotropy and orbital moments", "method": {"name": "r²SCAN with spin–orbit coupling, in the projected form, by second variation, summed by tetrahedra", "program": "dft", "known_error": "On 20 ferromagnetic metals in our tests, given their measured structures and orders, it had the measured easy direction for 16 and the anisotropy constant within a factor of two for 10, but another order can reverse its sign. r²SCAN has no unique form for spins that can tilt. On 60 random magnets with small cells, in the DFT code but with smearing, older PAW data and coarser k-meshes, the spin–orbit part in its multicollinear form, which we trust less, differed from the projected form's by a median of 21%, and had the other sign for 6. In the projected form, second variation came within 10% of self-consistent runs for 56 of the 58 of those that had both."}, "notes": ["The anisotropy is for 0 K, and includes the dipolar energy. We haven't tested the orbital moments against measurements.", "An element's sites are numbered as they come in the structure.", "The remaining notes are on the crystal's structure and ground state.", "r²SCAN can give a metal moments that are too large, or that the real one lacks, and can choose the wrong order."], "structure": {"cell": {"a": 5.435, "c": 3.83}, "sites": [["Nb", "1a", 0, 0, 0], ["Mn", "1c", 0.5, 0.5, 0], ["Rh", "2f", 0, 0.5, 0], ["Rh", "4k", 0.2512, 0.2512, 0.5]], "relaxed_in": "r²SCAN", "starting_structure": "a calculated one from the Alexandria database"}, "values": {"anisotropy_constant_MJ_per_m3": 0.63, "anisotropy_energy_meV_per_magnetic_atom": 0.45, "easy_axis": "c", "direction_is_clear_of_the_k_point_error": true, "orbital_moments_μB": {"spins along c": {"Mn": 0.024, "Rh2": -0.005}, "spins along a": {"Mn": 0.019, "Rh2": -0.003}}}, "ground_state": {"method": "r²SCAN", "program": "dft", "energy_above_hull_meV_per_atom": 3, "magnetic_order": "antiferromagnetic"}, "notes_on_the_results": {"notes": ["In the calculated order, spins are parallel out to 3.83 Å, and opposed in half of the Mn–Mn pairs at 5.43 Å and in half at 6.65 Å. The real crystal's pattern can be another.", "Spin–orbit coupling is added to the collinear state by second variation. In r²SCAN the spin moments within atomic spheres are Mn ±3.87, Rh2 ±0.05 μB.", "The easiest direction is c. Spins along a cost 0.45 meV per magnetic atom more, and along b, the hardest, 0.45. The barrier between the first two is K = 0.63 MJ/m³, to within about 0.07 from the k-points and how they are summed. The order has less symmetry than the crystal, and this is for the domain whose spins are reversed by the shortest step along b and kept by that along a.", "In meV per magnetic atom, the energy along a less that along c is made of +0.41 from spin–orbit coupling in second variation with smearing, +0.01 from removing the smearing and +0.03 from the dipolar fields between the atoms (without a sample's shape). Half the change in each element's spin–orbit energy is Nb +0.06, Mn −0.07, Rh +0.43. That splits what two elements cause together equally between them, and would add up to the first part if second order were exact.", "Orbital moments are means over a site's atoms, projected on orthogonalised (Löwdin) atomic orbitals, in second variation, and positive where parallel to the atom's spin.", "The dipolar part is summed over the spin density of the run without spin–orbit coupling. It leaves out each atom's field on itself, taking an atom to be all the points that lie nearest to it.", "In its projected form, r²SCAN sees the spin density only along the direction that is being tested, so a tilt of the spins away from that direction has no exchange field.", "The finest k-mesh has 1,728 points. The directions' energies are summed on it by tetrahedra, which have no smearing but converge more slowly with the k-mesh. The density, the spin and orbital moments and the elements' shares have a Gaussian smearing of 0.1 eV. The PAW data and the cutoff, of 528 eV, are the defaults of the DFT code."]}, "run_times": {"this_property": ["r²SCAN single point (16 atoms, 216 k-points, spin-polarised): 38 s on 8 vCPUs (Intel Xeon).", "NumPy and SciPy, dipolar sum over the spin density: 5 s on 8 vCPUs (Intel Xeon).", "r²SCAN single point with force-theorem magnetic anisotropy, continued from the converged state (16 atoms, 216 k-points, 1,728-point k-mesh for the non-self-consistent bands, spin-polarised): 7.4 min on 8 vCPUs (Intel Xeon).", "Together these used 65 vCPU-minutes."]}}